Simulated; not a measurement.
{"material": "SrTiO₃/KTaO₃ on Sr₀.₅Pb₀.₅TiO₃(001)", "family": "junctions of perovskite oxides", "design": {"substrate": "Sr0.5Pb0.5TiO3", "face": "001", "first": "SrTiO3", "second": "KTaO3"}, "junction": "SrTiO₃/KTaO₃ on Sr₀.₅Pb₀.₅TiO₃(001)", "structure": "perovskite", "substrate": "Sr₀.₅Pb₀.₅TiO₃", "face": "(001)", "method": {"program": "dft", "version": "0.2.0 for most permittivities and relaxations of superlattices", "settings": "PAW at 520 eV. Each layer is relaxed in r²SCAN as a strained bulk crystal. Its band edges are those of a dielectric-dependent hybrid, which is PBE0 with its share of exact exchange set once to the inverse of the layer's electronic permittivity in r²SCAN. r²SCAN adds the shifts from a finer k-mesh and from spin–orbit coupling. The potentials at the atoms of an r²SCAN superlattice line up the two layers, whose middles are held while the interfaces relax, and the barriers are the mean of its two interfaces'."}, "check_against_measurements": {"summary": "The barrier for holes was compared with five measured junctions (Schafranek et al., 2011; Treske et al., 2015; Baniecki et al., 2017; Kim et al., 2019; Hoffmann et al., 2026), which are too few for a verdict. Two of the five are photoemission values that their authors think 0.3 and 0.4 eV too small, and two more junctions were left out since laboratories disagree. Its mean error was 0.58 eV in a value, more than the measured values' mean size of 0.34 eV, and 0.43 eV in a change between two junctions, which beats predicting no change (0.73 eV) only through one of the five. Two barriers calculated as 1.1 eV were measured as 0.16 and 0.30 eV, and one calculated as −0.54 eV as 0.15 eV. HSE06, which hadn't been chosen beforehand, did better on the same five, with 0.37 eV in a value and 0.16 eV in a change. The barrier for electrons did worse than predicting no change, with a mean error of 1.2 eV on six junctions, whose values were derived from valence offsets and gaps, or from tunnelling fits that their authors call underestimates (Kim et al., 2017 and 2019; Cho et al., 2021). Alloys and the gaps are unchecked.", "properties": {"barrier for holes": {"bar": "missed, with too few cases, an error in a change of 0.43 eV, against a bar of 0.35 and 0.73 for predicting no change, and an error in a value of 0.58 eV, against a bar of 0.17", "least_change_taken_as_resolved": "0.75 eV"}}, "failed": {"barrier for electrons": "an error in a change of 0.83 eV, against a bar of 0.13 and 0.27 for predicting no change"}}, "warnings": "An alloy is one small ordered cell, the interfaces are undoped, and the atoms don't vibrate. Whether a layer could be grown, or would relax its strain, separate or take another structure, is untested. Each bulk layer keeps a centre of inversion, so a ferroelectric is calculated unpolarised. The superlattice's free planes can polarise. In five junctions with a titanate, barring their moves in the plane changed the r²SCAN line-up by up to 0.05 eV. Relaxed in the DFT code's r²SCAN, eleven alloys' lattice constants lay from 0.1% below to 0.8% above the interpolated ones, so an alloy's strains can be out by that much. Two B cations in equal amounts are in rock-salt order, whose gap may be far from a random alloy's. The layers share an AO plane at one interface and a BO₂ plane at the other, and the barriers are the mean of the two. Those planes leave no charge even where the cations' valences differ, so any electron gas is left out.", "definitions": "The barrier for electrons is the second layer's conduction edge less the first's, and that for holes is the first's valence edge less the second's. Of the four methods, the last is the result, and the only one that the check against measurements speaks of. The substrate only sets the lattice in the plane. Strain is positive under tension, against a lattice that in an alloy is interpolated linearly between calculated ones.", "barriers_from_the_first_layer_into_the_second_eV": {"r²SCAN": {"electrons": 0.057, "holes": 0.316}, "HSE06": {"electrons": -0.072, "holes": 0.328}, "dielectric-dependent hybrid": {"electrons": 0.052, "holes": 0.48}, "that hybrid with spin–orbit coupling": {"electrons": -0.086, "holes": 0.482}}, "calculated_alignment": "between straddling and staggered, as one barrier is under 0.1 eV", "layers": [{"material": "SrTiO₃", "is_an_ordered_model_of_an_alloy": false, "strains_along_the_cell_vectors_in_the_plane_percent": [0.36, 0.36], "principal_strains_in_the_plane_percent": [0.36, 0.36], "strain_along_the_growth_percent": -0.29, "mean_bonds_A": {"Ti–O": 1.959}, "mean_B_O_B_angles_degrees": {"in the plane": 174.8, "across the plane": 172.5}, "electronic_permittivity_r2scan": 5.65, "share_of_exact_exchange": 0.177, "orbitals_of_the_edges_r2scan": {"valence": {"O 2p": 0.995, "Ti 3d": 0.005}, "conduction": {"O 2p": 0.006, "Ti 3d": 0.994}}, "gap_eV": {"r²SCAN": 2.298, "HSE06": 3.375, "dielectric-dependent hybrid": 3.449, "that hybrid with spin–orbit coupling": 3.439}, "structure_before_relaxing_A": {"symbols": ["O", "O", "O", "O", "O", "O", "O", "O", "O", "O", "O", "O", "Ti", "Ti", "Ti", "Ti", "Sr", "Sr", "Sr", "Sr"], "cell": [[5.544, 0.0, 0.0], [0.0, 5.544, 0.0], [0.0, 0.0, 7.795079]], "positions": [[1.2474, 1.5246, -0.19488], [4.0194, 1.2474, 0.19488], [1.5246, 4.2966, -0.19488], [4.2966, 4.0194, 0.19488], [0.277196, 0.0, 1.94877], [2.494804, 2.772, 1.94877], [1.2474, 1.5246, 4.092419], [4.0194, 1.2474, 3.702659], [1.5246, 4.2966, 4.092419], [4.2966, 4.0194, 3.702659], [-0.277196, 0.0, 5.846309], [3.049196, 2.772, 5.846309], [0.0, 0.0, 0.0], [2.772, 2.772, 0.0], [0.0, 0.0, 3.897539], [2.772, 2.772, 3.897539], [2.772, 0.0, 1.94877], [0.0, 2.772, 1.94877], [2.772, 0.0, 5.846309], [0.0, 2.772, 5.846309]]}, "structure_after_relaxing_A": {"symbols": ["O", "O", "O", "O", "O", "O", "O", "O", "O", "O", "O", "O", "Ti", "Ti", "Ti", "Ti", "Sr", "Sr", "Sr", "Sr"], "cell": [[5.544, 0.0, 0.0], [0.0, 5.544, 0.0], [0.0, 0.0, 7.789186]], "positions": [[1.385061, 1.386971, 7.699463], [4.157061, 1.385029, 0.089723], [1.386939, 4.158971, 7.699463], [4.158939, 4.157029, 0.089723], [0.127407, 0.000325, 1.947297], [2.644593, 2.772325, 1.947297], [1.385061, 1.386971, 3.984317], [4.157061, 1.385029, 3.80487], [1.386939, 4.158971, 3.984317], [4.158939, 4.157029, 3.80487], [5.416593, -0.000325, 5.84189], [2.899407, 2.771675, 5.84189], [-0.0, 0.0, -0.0], [2.772, 2.772, -0.0], [0.0, 0.0, 3.894593], [2.772, 2.772, 3.894593], [2.773665, -0.000257, 1.947297], [-0.001665, 2.771743, 1.947297], [2.770335, 0.000257, 5.84189], [0.001665, 2.772257, 5.84189]]}}, {"material": "KTaO₃", "is_an_ordered_model_of_an_alloy": false, "strains_along_the_cell_vectors_in_the_plane_percent": [-1.75, -1.75], "principal_strains_in_the_plane_percent": [-1.75, -1.75], "strain_along_the_growth_percent": 0.66, "mean_bonds_A": {"Ta–O": 1.976}, "mean_B_O_B_angles_degrees": {"in the plane": 179.9, "across the plane": 180.0}, "electronic_permittivity_r2scan": 4.87, "share_of_exact_exchange": 0.205, "orbitals_of_the_edges_r2scan": {"valence": {"O 2p": 1.0}, "conduction": {"Ta 5d": 1.0}}, "gap_eV": {"r²SCAN": 2.672, "HSE06": 3.631, "dielectric-dependent hybrid": 3.981, "that hybrid with spin–orbit coupling": 3.836}, "structure_before_relaxing_A": {"symbols": ["O", "O", "O", "O", "O", "O", "O", "O", "O", "O", "O", "O", "Ta", "Ta", "Ta", "Ta", "K", "K", "K", "K"], "cell": [[5.544, 0.0, 0.0], [0.0, 5.544, 0.0], [0.0, 0.0, 8.065197]], "positions": [[1.2474, 1.5246, -0.20164], [4.0194, 1.2474, 0.20164], [1.5246, 4.2966, -0.20164], [4.2966, 4.0194, 0.20164], [0.277186, 0.0, 2.016299], [2.494814, 2.772, 2.016299], [1.2474, 1.5246, 4.234239], [4.0194, 1.2474, 3.830958], [1.5246, 4.2966, 4.234239], [4.2966, 4.0194, 3.830958], [-0.277186, 0.0, 6.048898], [3.049186, 2.772, 6.048898], [0.0, 0.0, 0.0], [2.772, 2.772, 0.0], [0.0, 0.0, 4.032599], [2.772, 2.772, 4.032599], [2.772, 0.0, 2.016299], [0.0, 2.772, 2.016299], [2.772, 0.0, 6.048898], [0.0, 2.772, 6.048898]]}, "structure_after_relaxing_A": {"symbols": ["O", "O", "O", "O", "O", "O", "O", "O", "O", "O", "O", "O", "Ta", "Ta", "Ta", "Ta", "K", "K", "K", "K"], "cell": [[5.544, 0.0, 0.0], [0.0, 5.544, 0.0], [0.0, 0.0, 8.032405]], "positions": [[1.384383, 1.387607, 8.031783], [4.156383, 1.384393, 0.000621], [1.387617, 4.159607, 8.031783], [4.159617, 4.156393, 0.000621], [0.000597, -1.6e-05, 2.008101], [2.771403, 2.771984, 2.008101], [1.384383, 1.387607, 4.016824], [4.156383, 1.384393, 4.015581], [1.387617, 4.159607, 4.016824], [4.159617, 4.156393, 4.015581], [5.543403, 1.6e-05, 6.024304], [2.772597, 2.772016, 6.024304], [0.0, -0.0, 0.0], [2.772, 2.772, 0.0], [0.0, -0.0, 4.016202], [2.772, 2.772, 4.016202], [2.771961, -0.000151, 2.008101], [3.9e-05, 2.771849, 2.008101], [2.772039, 0.000151, 6.024304], [-3.9e-05, 2.772151, 6.024304]]}}], "superlattice": {"thicknesses_A": {"KTaO₃": 22.1, "SrTiO₃": 25.3}, "atoms_held": [1, 3, 6, 8, 11, 14, 17, 20, 23, 26, 29, 31, 34, 36, 39, 42, 45, 48, 51, 53, 56, 59, 63, 66, 70, 73, 76, 79, 82, 85, 89, 92, 95, 98, 102, 105, 108, 111, 115, 118], "structure_before_relaxing_A": {"symbols": ["O", "O", "O", "O", "O", "O", "O", "O", "O", "O", "O", "O", "O", "O", "O", "O", "O", "O", "O", "O", "O", "O", "O", "O", "O", "O", "O", "O", "O", "O", "O", "O", "O", "Ta", "Ta", "Ta", "Ta", "Ta", "Ta", "Ta", "Ta", "Ta", "Ta", "Ta", "K", "K", "K", "K", "K", "K", "K", "K", "K", "K", "K", "O", "O", "O", "O", "O", "O", "O", "O", "O", "O", "O", "O", "O", "O", "O", "O", "O", "O", "O", "O", "O", "O", "O", "O", "O", "O", "O", "O", "O", "O", "O", "O", "O", "O", "O", "O", "O", "O", "O", "Ti", "Ti", "Ti", "Ti", "Ti", "Ti", "Ti", "Ti", "Ti", "Ti", "Ti", "Ti", "Ti", "Sr", "Sr", "Sr", "Sr", "Sr", "Sr", "Sr", "Sr", "Sr", "Sr", "Sr", "Sr", "Sr"], "cell": [[5.544, 0.0, 0.0], [0.0, 5.544, 0.0], [0.0, 0.0, 47.403968]], "positions": [[1.384383, 1.387607, 47.403346], [1.384383, 1.387607, 8.031783], [1.384383, 1.387607, 16.064188], [4.156383, 1.384393, 8.033026], [4.156383, 1.384393, 16.065431], [1.387617, 4.159607, 47.403346], [1.387617, 4.159607, 8.031783], [1.387617, 4.159607, 16.064188], [4.159617, 4.156393, 8.033026], [4.159617, 4.156393, 16.065431], [0.000597, 5.543984, 2.008101], [0.000597, 5.543984, 10.040506], [0.000597, 5.543984, 18.072911], [2.771403, 2.771984, 2.008101], [2.771403, 2.771984, 10.040506], [2.771403, 2.771984, 18.072911], [1.384383, 1.387607, 4.016824], [1.384383, 1.387607, 12.049229], [1.384383, 1.387607, 20.081634], [4.156383, 1.384393, 4.015581], [4.156383, 1.384393, 12.047986], [4.156383, 1.384393, 20.080391], [1.387617, 4.159607, 4.016824], [1.387617, 4.159607, 12.049229], [1.387617, 4.159607, 20.081634], [4.159617, 4.156393, 4.015581], [4.159617, 4.156393, 12.047986], [4.159617, 4.156393, 20.080391], [5.543403, 1.6e-05, 6.024304], [5.543403, 1.6e-05, 14.056709], [2.772597, 2.772016, 6.024304], [2.772597, 2.772016, 14.056709], [2.772597, 2.772016, 22.089114], [-0.0, -0.0, 0.0], [-0.0, -0.0, 8.032405], [-0.0, -0.0, 16.06481], [2.772, 2.772, 8.032405], [2.772, 2.772, 16.06481], [-0.0, -0.0, 4.016202], [-0.0, -0.0, 12.048607], [-0.0, -0.0, 20.081012], [2.772, 2.772, 4.016202], [2.772, 2.772, 12.048607], [2.772, 2.772, 20.081012], [2.771961, 5.543849, 2.008101], [2.771961, 5.543849, 10.040506], [2.771961, 5.543849, 18.072911], [3.9e-05, 2.771849, 2.008101], [3.9e-05, 2.771849, 10.040506], [3.9e-05, 2.771849, 18.072911], [2.772039, 0.000151, 6.024304], [2.772039, 0.000151, 14.056709], [5.543961, 2.772151, 6.024304], [5.543961, 2.772151, 14.056709], [5.543961, 2.772151, 22.089114], [1.385061, 1.386971, 23.946687], [1.385061, 1.386971, 31.735873], [1.385061, 1.386971, 39.525059], [4.157061, 1.385029, 24.126133], [4.157061, 1.385029, 31.915319], [4.157061, 1.385029, 39.704505], [4.157061, 1.385029, 0.089723], [1.386939, 4.158971, 23.946687], [1.386939, 4.158971, 31.735873], [1.386939, 4.158971, 39.525059], [4.158939, 4.157029, 24.126133], [4.158939, 4.157029, 31.915319], [4.158939, 4.157029, 39.704505], [4.158939, 4.157029, 0.089723], [0.127407, 0.000325, 25.983707], [0.127407, 0.000325, 33.772893], [0.127407, 0.000325, 41.562079], [2.644593, 2.772325, 25.983707], [2.644593, 2.772325, 33.772893], [2.644593, 2.772325, 41.562079], [1.385061, 1.386971, 28.020727], [1.385061, 1.386971, 35.809913], [1.385061, 1.386971, 43.599099], [4.157061, 1.385029, 27.84128], [4.157061, 1.385029, 35.630466], [4.157061, 1.385029, 43.419652], [1.386939, 4.158971, 28.020727], [1.386939, 4.158971, 35.809913], [1.386939, 4.158971, 43.599099], [4.158939, 4.157029, 27.84128], [4.158939, 4.157029, 35.630466], [4.158939, 4.157029, 43.419652], [5.416593, 5.543675, 22.089114], [5.416593, 5.543675, 29.8783], [5.416593, 5.543675, 37.667486], [5.416593, 5.543675, 45.456672], [2.899407, 2.771675, 29.8783], [2.899407, 2.771675, 37.667486], [2.899407, 2.771675, 45.456672], [-0.0, -0.0, 24.03641], [-0.0, -0.0, 31.825596], [-0.0, -0.0, 39.614782], [2.772, 2.772, 24.03641], [2.772, 2.772, 31.825596], [2.772, 2.772, 39.614782], [2.772, 2.772, -0.0], [-0.0, -0.0, 27.931003], [-0.0, -0.0, 35.720189], [-0.0, -0.0, 43.509375], [2.772, 2.772, 27.931003], [2.772, 2.772, 35.720189], [2.772, 2.772, 43.509375], [2.773665, 5.543743, 25.983707], [2.773665, 5.543743, 33.772893], [2.773665, 5.543743, 41.562079], [5.542335, 2.771743, 25.983707], [5.542335, 2.771743, 33.772893], [5.542335, 2.771743, 41.562079], [2.770335, 0.000257, 22.089114], [2.770335, 0.000257, 29.8783], [2.770335, 0.000257, 37.667486], [2.770335, 0.000257, 45.456672], [0.001665, 2.772257, 29.8783], [0.001665, 2.772257, 37.667486], [0.001665, 2.772257, 45.456672]]}, "structure_after_relaxing_A": {"symbols": ["O", "O", "O", "O", "O", "O", "O", "O", "O", "O", "O", "O", "O", "O", "O", "O", "O", "O", "O", "O", "O", "O", "O", "O", "O", "O", "O", "O", "O", "O", "O", "O", "O", "Ta", "Ta", "Ta", "Ta", "Ta", "Ta", "Ta", "Ta", "Ta", "Ta", "Ta", "K", "K", "K", "K", "K", "K", "K", "K", "K", "K", "K", "O", "O", "O", "O", "O", "O", "O", "O", "O", "O", "O", "O", "O", "O", "O", "O", "O", "O", "O", "O", "O", "O", "O", "O", "O", "O", "O", "O", "O", "O", "O", "O", "O", "O", "O", "O", "O", "O", "O", "Ti", "Ti", "Ti", "Ti", "Ti", "Ti", "Ti", "Ti", "Ti", "Ti", "Ti", "Ti", "Ti", "Sr", "Sr", "Sr", "Sr", "Sr", "Sr", "Sr", "Sr", "Sr", "Sr", "Sr", "Sr", "Sr"], "cell": [[5.544, 0.0, 0.0], [0.0, 5.544, 0.0], [0.0, 0.0, 47.403968]], "positions": [[1.395914, 1.391973, 47.314304], [1.384383, 1.387607, 8.031783], [1.386172, 1.385443, 16.060564], [4.156383, 1.384393, 8.033026], [4.158979, 1.38753, 16.066246], [1.393769, 4.150015, 47.314258], [1.387617, 4.159607, 8.031783], [1.384201, 4.156775, 16.060575], [4.159617, 4.156393, 8.033026], [4.157022, 4.158611, 16.066246], [0.018752, 5.543885, 2.018755], [0.000597, 5.543984, 10.040506], [0.00714, 5.544144, 18.067785], [2.758193, 2.77181, 2.009759], [2.771403, 2.771984, 10.040506], [2.762341, 2.772126, 18.067761], [1.389129, 1.380589, 4.023221], [1.384383, 1.387607, 12.049229], [1.400952, 1.37011, 20.110814], [4.164465, 1.387542, 4.011182], [4.156383, 1.384393, 12.047986], [4.138797, 1.368046, 20.083356], [1.381967, 4.156186, 4.023119], [1.387617, 4.159607, 12.049229], [1.405331, 4.178645, 20.111478], [4.15777, 4.163086, 4.011133], [4.159617, 4.156393, 12.047986], [4.143237, 4.17189, 20.082656], [5.541438, -0.000169, 6.027809], [5.543403, 1.6e-05, 14.056709], [2.775501, 2.771858, 6.026402], [2.772597, 2.772016, 14.056709], [2.795145, 2.772202, 22.045287], [0.000673, -9e-05, 0.057687], [0.0, 0.0, 8.032405], [0.000432, 0.000125, 16.062896], [2.772, 2.772, 8.032405], [2.771302, 2.772124, 16.062921], [0.001903, -0.000333, 4.044884], [0.0, 0.0, 12.048607], [-0.001934, 0.000167, 20.085774], [2.771963, 2.771664, 3.995832], [2.772, 2.772, 12.048607], [2.773114, 2.772176, 20.085897], [2.77506, 5.544079, 1.990418], [2.771961, 5.543849, 10.040506], [2.771712, 5.544106, 18.058426], [0.00085, 2.772061, 1.990421], [3.9e-05, 2.771849, 10.040506], [-0.000977, 2.772096, 18.069836], [2.772872, 2e-06, 6.025452], [2.772039, 0.000151, 14.056709], [5.544316, 2.771985, 6.025438], [5.543961, 2.772151, 14.056709], [5.543542, 2.772208, 22.155888], [1.41076, 1.361198, 24.035204], [1.385061, 1.386971, 31.735873], [1.3903, 1.378702, 39.531135], [4.138287, 1.36686, 24.107064], [4.157061, 1.385029, 31.915319], [4.16578, 1.389569, 39.693437], [4.152814, 1.394981, -0.032878], [1.409756, 4.182302, 24.035357], [1.386939, 4.158971, 31.735873], [1.379551, 4.154159, 39.530971], [4.137247, 4.178703, 24.106946], [4.158939, 4.157029, 31.915319], [4.155169, 4.16529, 39.693377], [4.150939, 4.150997, -0.032929], [0.073534, 0.000169, 25.991682], [0.127407, 0.000325, 33.772893], [0.103041, 7.8e-05, 41.558604], [2.693256, 2.772109, 25.991448], [2.644593, 2.772325, 33.772893], [2.672495, 2.772264, 41.554096], [1.386969, 1.385207, 28.006479], [1.385061, 1.386971, 35.809913], [1.381416, 1.389865, 43.559525], [4.159833, 1.388082, 27.8693], [4.157061, 1.385029, 35.630466], [4.157024, 1.379201, 43.444049], [1.385761, 4.157835, 28.006385], [1.386939, 4.158971, 35.809913], [1.391916, 4.165579, 43.559722], [4.158416, 4.157703, 27.869381], [4.158939, 4.157029, 35.630466], [4.167696, 4.154869, 43.44402], [5.508347, 5.544171, 22.04532], [5.428626, 5.54412, 29.881765], [5.416593, 5.543675, 37.667486], [5.483919, 5.544439, 45.449715], [2.886885, 2.772118, 29.881633], [2.899407, 2.771675, 37.667486], [2.836772, 2.772297, 45.448527], [0.009165, 0.000311, 24.064447], [0.0, 0.0, 31.825596], [-0.002276, 0.000306, 39.599097], [2.768175, 2.772303, 24.064823], [2.772, 2.772, 31.825596], [2.775671, 2.772338, 39.625754], [2.78053, 2.771846, 0.066589], [-0.006208, 0.000427, 27.940638], [0.0, 0.0, 35.720189], [0.006857, -0.000279, 43.47506], [2.775107, 2.772412, 27.940892], [2.772, 2.772, 35.720189], [2.770294, 2.771715, 43.53656], [2.769916, 5.54435, 25.994522], [2.773665, 5.543743, 33.772893], [2.774304, 5.544292, 41.555589], [5.542139, 2.772353, 25.965871], [5.542335, 2.771743, 33.772893], [5.547054, 2.772306, 41.555437], [2.777815, 0.000227, 22.214258], [2.769403, 9.4e-05, 29.880565], [2.770335, 0.000257, 37.667486], [2.776797, 3.8e-05, 45.42961], [0.00138, 2.772087, 29.876976], [0.001665, 2.772257, 37.667486], [-0.00127, 2.772084, 45.429361]]}}, "run_times": ["r²SCAN relaxation of a strained layer in the DFT code, 4 runs (20 atoms): 21 to 33 s each on 16 vCPUs (AMD EPYC).", "r²SCAN bands and permittivity of a strained layer in the DFT code, 2 runs (20 atoms): 63 to 68 s each on 16 vCPUs (AMD EPYC).", "r²SCAN, HSE06, dielectric-dependent hybrid and spin–orbit levels of a strained layer in the DFT code, 2 runs (20 atoms): 74 to 150 s each on 16 vCPUs (AMD EPYC, Intel Xeon).", "r²SCAN relaxation of the superlattice (120 atoms): 300 s on 16 vCPUs (Intel Xeon)."]}